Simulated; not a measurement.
{"formula": "K8TiAs4", "space_group": "Fd-3m", "property": "relaxed structure and formation energy", "method": {"name": "r²SCAN+rVV10", "program": "dft"}, "notes": ["A learned potential took the relaxation's first steps, and DFT finished it. No distortion of lower symmetry was looked for, except any that an order of spins or orbitals brings, so the crystal may be unstable against one.", "The hull is built from a list of measured and predicted phases of these elements, in the same method. Most of those were relaxed by a learned potential and then loosely by DFT, which in a few left the potential's cell as it was.", "In our tests the cohesive energies of 22 transition metals missed by 0.4 eV per atom on average, and a compound carries its elements' errors in proportion.", "A label such as K1 counts that element's sites, in the structure's order.", "Our list of phases has no other structure of this formula, so none was compared."], "caution": "Some of these results are doubtful; see the notes after them.", "structure": {"origin_choice": 2, "cell": {"a": 15.202}, "sites": [["K", "16c", 0, 0, 0], ["K", "48f", 0.4029, 0.125, 0.125], ["Ti", "8a", 0.125, 0.125, 0.125], ["As", "32e", 0.222, 0.222, 0.222]], "relaxed_in": "r²SCAN+rVV10", "before_relaxation": {"source": "a guess, made by putting other elements into another crystal's structure, and relaxing or resizing it with learned potentials", "space_group": "Fd-3m", "origin_choice": 2, "cell": {"a": 15.38}, "sites": [["K", "16c", 0, 0, 0], ["K", "48f", 0.401, 0.125, 0.125], ["Ti", "8a", 0.125, 0.125, 0.125], ["As", "32e", 0.2213, 0.2213, 0.2213]]}}, "values": {"formation_energy_eV_per_atom": -0.642, "energy_above_hull_meV_per_atom": 0, "cohesive_energy_eV_per_atom": 2.53, "band_gap_eV": 0.78, "gap_is_direct": true, "least_direct_gap_eV": 0.78, "density_g_per_cm3": 2.5, "volume_Å3_per_atom": 33.78, "magnetic_order": "none", "dimensions_of_bonding": 3, "is_polar": false, "nearest_neighbours_Å": {"Ti–As": 2.55, "K–Ti": 3.29, "K–As": 3.43}, "neighbours": {"K1": "2 Ti at 3.29 Å, 6 As at 3.43 Å and 6 K at 3.55 Å", "K2": "4 As at 3.45 Å and 2 K at 3.55 Å [KAs₄, with angles of 74, 104 and 145°]", "Ti": "4 As at 2.55 Å and 4 K at 3.29 Å [TiAs₄ tetrahedron]", "As": "1 Ti at 2.55 Å and 9 K (3 at 3.43 and 6 at 3.45 Å)"}, "lowest_mixture_of_other_formulas": [{"formula": "K3As", "space_group": "P6_3/mmc", "share_of_atoms": 0.615, "formation_energy_eV_per_atom": -0.468, "structure_is_from": "the Materials Project"}, {"formula": "K2TiAs2", "space_group": "Ibam", "share_of_atoms": 0.385, "formation_energy_eV_per_atom": -0.807, "structure_is_from": "Alexandria"}], "energy_above_that_mixture_meV_per_atom": -43}, "notes_on_the_results": {"notes": ["The formation energy is relative to bcc K, ω-Ti (lower in r²SCAN+rVV10 than its usual form) and grey As.", "The relaxed crystal is itself among the listed phases, one built by analogy with a form of Na₈TiAs₄.", "No moments survive from a start with parallel spins.", "The band gap is direct, at Γ.", "At its size, the gap in r²SCAN+rVV10 is typically 20 to 40% too narrow, by our tests, and can be under half the real one."], "on_the_method": {"known_error": "On compounds with a large volume per atom in our tests, it missed measured formation enthalpies by 0.06 eV per atom and volumes by 1.7% on average. Its competing phases and elements may have used any of our builds. Put on one zero, their energies agreed within 0.13 meV per atom in nine of ten, but about one magnetic run in fifty ended in another state."}}, "run_times": {"relaxation_and_ground_state": ["The learned potential PET-MAD, first guess at the structure, which DFT may not use (26 atoms): 9 s on 4 vCPUs (AMD EPYC).", "r²SCAN+rVV10 single point (26 atoms, 16 k-points, spin-polarised): 56 s on 4 vCPUs (Intel Xeon).", "r²SCAN+rVV10 single point (26 atoms, 4×4×4 k-mesh): 12 s on 16 vCPUs (Intel Xeon).", "r²SCAN+rVV10 relaxation (26 atoms, 3×3×3 k-mesh, 5 steps): 21 s on 16 vCPUs (Intel Xeon).", "r²SCAN+rVV10 single point with band energies (26 atoms, 3×3×3 k-mesh, bands at 22 k-points): 37 s on 16 vCPUs (Intel Xeon).", "r²SCAN+rVV10 single point with band energies (26 atoms, 3×3×3 k-mesh, bands at 2 k-points): 27 s on 4 vCPUs (Intel Xeon).", "Together these used 25 vCPU-minutes."]}}